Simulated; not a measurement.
{"formula": "Sc6Fe2Cu", "space_group": "Immm", "property": "magnetocrystalline anisotropy and orbital moments", "method": {"name": "r²SCAN with spin–orbit coupling, in the projected form, by second variation, summed by tetrahedra", "program": "dft", "known_error": "On 20 ferromagnetic metals in our tests, given their measured structures and orders, it had the measured easy direction for 16 and the anisotropy constant within a factor of two for 10, but another order can reverse its sign. r²SCAN has no unique form for spins that can tilt. On 60 random magnets with small cells, in the DFT code but with smearing, older PAW data and coarser k-meshes, the spin–orbit part in its multicollinear form, which we trust less, differed from the projected form's by a median of 21%, and had the other sign for 6. In the projected form, second variation came within 10% of self-consistent runs for 56 of the 58 of those that had both."}, "notes": ["These values belong to the calculated collinear order, which may well not be the real one, and another order would have others.", "The anisotropy is for 0 K, and includes the dipolar energy. We haven't tested the orbital moments against measurements.", "An element's sites are numbered as they come in the structure.", "The remaining notes are on the crystal's structure and ground state.", "r²SCAN puts the magnetic metals Cr, Fe and Co too low in energy beside many of their compounds, so one that has been made can seem unstable, most of all where that element is among its competing phases.", "r²SCAN can give a metal moments that are too large, or that the real one lacks, and can choose the wrong order."], "values": {"anisotropy_constant_MJ_per_m3": 0.015, "anisotropy_energy_meV_per_magnetic_atom": 0.0086, "easy_axis": "c", "hard_axis": "b", "direction_is_clear_of_the_k_point_error": true, "spin_magnetisation_T": 0.09, "orbital_moments_μB": {"spins along c": {"Sc1": 0.0, "Sc3": -0.006, "Fe1": 0.05, "Fe2": 0.043, "Cu1": 0.0, "Cu2": -0.001}, "spins along a": {"Sc1": -0.004, "Sc3": -0.002, "Fe1": 0.054, "Fe2": 0.045, "Cu1": -0.002, "Cu2": -0.002}}}, "structure": {"cell": {"a": 9.028, "b": 8.73, "c": 9.019}, "sites": [["Sc", "8l", 0, 0.3037, 0.2463], ["Sc", "8m", 0.2081, 0, 0.1784], ["Sc", "8n", 0.2729, 0.3209, 0], ["Fe", "4g", 0, 0.1325, 0], ["Fe", "4i", 0, 0, 0.3795], ["Cu", "2b", 0, 0.5, 0.5], ["Cu", "2d", 0.5, 0, 0.5]], "relaxed_in": "r²SCAN", "starting_structure": "a calculated one from the Alexandria database"}, "ground_state": {"method": "r²SCAN", "program": "dft", "energy_above_hull_meV_per_atom": 98, "magnetic_order": "ferromagnetic"}, "notes_on_the_results": {"notes": ["Spin–orbit coupling is added to the collinear state by second variation. In r²SCAN the spin moments within atomic spheres are Sc1 −0.16, Sc2 −0.27, Sc3 −0.32, Fe1 2.29, Fe2 2.09, Cu1 −0.05, Cu2 −0.04 μB. The magnetic atoms are taken to be those of Fe1 and Fe2.", "The easiest direction is c. Spins along a cost 0.0086 meV per magnetic atom more, and along b, the hardest, 0.0404. The barrier between the first two is K = 0.0154 MJ/m³, to within about 0.0042 from the k-points and how they are summed.", "In meV per magnetic atom, the energy along a less that along c is made of −0.0254 from spin–orbit coupling in second variation with smearing, −0.0046 from removing the smearing and +0.0386 from the dipolar fields between the atoms (without a sample's shape). Half the change in each element's spin–orbit energy is Sc −0.0061, Fe −0.0230, Cu +0.0047. That splits what two elements cause together equally between them, and would add up to the first part if second order were exact.", "Orbital moments are means over a site's atoms, projected on orthogonalised (Löwdin) atomic orbitals, in second variation, and positive where parallel to the atom's spin.", "The anisotropy field 2|K|/M would be 0.43 T and the hardness 1.55, but no field, magnetic hardness or energy product is given as a value where μ₀M is under 0.2 T.", "The dipolar part is summed over the spin density of the run without spin–orbit coupling. It leaves out each atom's field on itself, taking an atom to be all the points that lie nearest to it. With touching spheres as the atoms, it would be +0.0464 meV per magnetic atom, in place of +0.0386.", "In its projected form, r²SCAN sees the spin density only along the direction that is being tested, so a tilt of the spins away from that direction has no exchange field.", "The finest k-mesh has 864 points. The directions' energies are summed on it by tetrahedra, which have no smearing but converge more slowly with the k-mesh. The density, the spin and orbital moments and the elements' shares have a Gaussian smearing of 0.1 eV. The PAW data and the cutoff, of 561 eV, are the defaults of the DFT code."]}, "run_times": {"this_property": ["r²SCAN single point (18 atoms, 108 k-points, spin-polarised): 47 s on 8 vCPUs (Intel Xeon).", "NumPy and SciPy, dipolar sum over the spin density: 13 s on 8 vCPUs (Intel Xeon).", "r²SCAN single point with force-theorem magnetic anisotropy, continued from the converged state (18 atoms, 108 k-points, 864-point k-mesh for the non-self-consistent bands, spin-polarised): 5.6 min on 8 vCPUs (Intel Xeon).", "Together these used 53 vCPU-minutes."]}}